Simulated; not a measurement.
{"formula": "Cs4Rb2ZnFeO5", "space_group": "Cm", "property": "magnetic ground state among collinear orders", "method": {"name": "r²SCAN+U (U = 2.5 eV on Fe)", "program": "dft", "known_error": "On oxides and halides with a U in our tests, it told rightly whether a magnet has a net moment or is an antiferromagnet in 158 of 184, missed measured ordered moments by 0.3 μB on average, and gave an order to 10 of 11 that really have none. Its competing phases and elements may have used any of our builds. Put on one zero, their energies agreed within 0.13 meV per atom in nine of ten, but about one magnetic run in fifty ended in another state."}, "notes": ["The moments are spins alone, and a site's is that within a sphere whose radius is about 0.4 of its atom's shortest bond.", "A label such as O1 counts that element's sites, in the structure's order.", "In our tests on oxides, the gap in r²SCAN with a U missed measured ones by 0.5 eV on average, and was about as often too wide as too narrow."], "caution": "Some of these results are doubtful; see the notes after them.", "values": {"magnetic_order": "antiferromagnetic", "kind_of_order_is_decided_in_this_method": true, "net_moment_μB_per_formula_unit": 0.0, "site_moments_μB": {"Fe": [3.23, -3.23], "O1": [0.09, -0.09], "O3": [0.12, -0.12]}, "list_of_orders": [{"order": "the ground state's order (spins opposed in half of the Fe–Fe pairs at 7.11 Å and all at 7.14 Å)", "energy_meV_per_magnetic_atom": -0.8}, {"order": "spins opposed in half of the Fe–Fe pairs at 7.11 Å and none at 7.14 Å", "energy_meV_per_magnetic_atom": -0.5}, {"order": "spins opposed in all of the Fe–Fe pairs at 7.11 Å and all at 7.14 Å", "energy_meV_per_magnetic_atom": -0.4}, {"order": "spins opposed in none of the Fe–Fe pairs at 7.11 Å and all at 7.14 Å", "energy_meV_per_magnetic_atom": -0.3}, {"order": "parallel spins", "energy_meV_per_magnetic_atom": 0}]}, "structure": {"cell": {"a": 7.246, "b": 12.239, "c": 7.141, "beta": 93.13}, "sites": [["Cs", "2a", 0, 0, 0], ["Cs", "2a", 0.324, 0, 0.6289], ["Cs", "4b", 0.1533, 0.259, 0.3116], ["Rb", "4b", 0.1618, 0.2791, 0.8137], ["Zn", "2a", 0.4649, 0, 0.1185], ["Fe", "2a", 0.853, 0, 0.5078], ["O", "2a", 0.6618, 0, 0.3125], ["O", "4b", 0.3703, 0.1336, 0.0277], ["O", "4b", 0.4508, 0.3684, 0.6017]], "relaxed_in": "r²SCAN+U (U = 2.5 eV on Fe)", "starting_structure": "a calculated one from the Open Quantum Materials Database"}, "ground_state": {"method": "r²SCAN+U", "program": "dft", "energy_above_hull_meV_per_atom": 4}, "notes_on_the_results": {"notes": ["By their coarse meshes of k-points, the list's energies can be several meV off.", "Spins are opposed in half of the Fe–Fe pairs at 7.11 Å and in all at 7.14 Å. The spins form alternating (1 1 −1) layers, 4.8 Å apart. With its spins parallel, the net moment is 4.00 μB per formula unit, which counts the spin outside the spheres too. The spins lie 7.1 Å or more apart and hardly couple, so they would be paramagnetic at all but the lowest temperatures.", "This is the lowest state found from seven collinear starts. The list's distances and energies, per Fe, are from rougher runs with fewer k-points, on the structure relaxed from parallel spins. With the full k-points, and relaxed only where that promised a gain, this state lies 0.8 meV per Fe below parallel spins. Relaxing this order promised next to no gain, so its structure is the one to which the parallel start relaxed. The list leaves out further states, from −0.1 up.", "The electrons with a U may settle in several states, and this is the lowest that a search found in this cell."]}}